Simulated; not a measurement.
{"formula": "Fe", "space_group": "R-3m", "property": "magnetocrystalline anisotropy and orbital moments", "method": {"name": "r²SCAN with spin–orbit coupling, in the projected form, by second variation, summed by tetrahedra", "program": "dft", "known_error": "On 20 ferromagnetic metals in our tests, given their measured structures and orders, it had the measured easy direction for 16 and the anisotropy constant within a factor of two for 10, but another order can reverse its sign. r²SCAN has no unique form for spins that can tilt. On 60 random magnets with small cells, in the DFT code but with smearing, older PAW data and coarser k-meshes, the spin–orbit part in its multicollinear form, which we trust less, differed from the projected form's by a median of 21%, and had the other sign for 6. In the projected form, second variation came within 10% of self-consistent runs for 56 of the 58 of those that had both."}, "notes": ["The anisotropy is for 0 K, and includes the dipolar energy. We haven't tested the orbital moments against measurements.", "An element's sites are numbered as they come in the structure.", "The remaining notes are on the crystal's structure and ground state.", "r²SCAN can give a metal moments that are too large, or that the real one lacks, and can choose the wrong order."], "caution": "The crystal's structure or ground state is in some doubt; see the notes after the results.", "values": {"anisotropy_constant_MJ_per_m3": -1.14, "anisotropy_energy_meV_per_magnetic_atom": -0.086, "easy_plane_at_right_angles_to": "c", "direction_is_clear_of_the_k_point_error": true, "field_that_turns_it_out_of_the_plane_T": 1.1, "spin_magnetisation_T": 2.66, "orbital_moments_μB": {"spins along c": {"Fe1": 0.044, "Fe2": 0.049}, "spins along a": {"Fe1": 0.053, "Fe2": 0.052}}}, "measured": ["Measured on Fe (α, Im-3m): magnetic anisotropy constant 0.05 MJ/m³ (298 K).", "Measured on Fe (cubic): magnetic anisotropy constant 0.05 MJ/m³.", "Measured on Fe (bcc, Im-3m): magnetic anisotropy constant 0.048 MJ/m³ (300 K).", "Measured on Fe (Im-3m): saturation magnetisation 2.15 T (0.01% C).", "Measured on Fe (α, Im-3m): saturation magnetisation 2.145 T (293 K).", "Measured on Fe (Im-3m): saturation magnetisation 2.2 T (99% Fe)."], "structure": {"cell": {"a": 2.544, "c": 19.52}, "sites": [["Fe", "3a", 0, 0, 0], ["Fe", "6c", 0, 0, 0.2222]], "relaxed_in": "r²SCAN", "starting_structure": "a calculated one from the Alexandria database"}, "ground_state": {"method": "r²SCAN", "program": "dft", "energy_above_hull_meV_per_atom": 145, "magnetic_order": "ferromagnetic"}, "notes_on_the_results": {"notes": ["Spin–orbit coupling is added to the collinear state by second variation. In r²SCAN the spin moments within atomic spheres are Fe1 2.89, Fe2 2.90 μB.", "The spins lie in the plane at right angles to c. Along c they cost 0.086 meV per magnetic atom more, so K = −1.14 MJ/m³, to within about 0.02 from the k-points and how they are summed.", "In meV per magnetic atom, the energy along a less that along c is made of −0.079 from spin–orbit coupling in second variation with smearing, −0.002 from removing the smearing and −0.006 from the dipolar fields between the atoms (without a sample's shape). Half the change in each element's spin–orbit energy is Fe −0.077. That would add up to the first part if second order were exact.", "Orbital moments are means over a site's atoms, projected on orthogonalised (Löwdin) atomic orbitals, in second variation, and positive where parallel to the atom's spin.", "As a magnet it has no easy axis, and so no magnetic hardness.", "The dipolar part is summed over the spin density of the run without spin–orbit coupling. It leaves out each atom's field on itself, taking an atom to be all the points that lie nearest to it.", "In its projected form, r²SCAN sees the spin density only along the direction that is being tested, so a tilt of the spins away from that direction has no exchange field.", "The finest k-mesh has 10,584 points. The directions' energies are summed on it by tetrahedra, which have no smearing but converge more slowly with the k-mesh. The density, the spin and orbital moments and the elements' shares have a Gaussian smearing of 0.1 eV. The PAW data and the cutoff, of 561 eV, are the defaults of the DFT code.", "The remaining notes are on the crystal's structure and ground state.", "Another structure of this formula, a measured one (COD 9006587) in space group Im-3m, lies 145 meV per atom below the crystal."]}, "run_times": {"this_property": ["r²SCAN single point (3 atoms, 1,323 k-points, spin-polarised): 9 s on 4 vCPUs (Intel Xeon).", "NumPy and SciPy, dipolar sum over the spin density: 1 s on 4 vCPUs (Intel Xeon).", "r²SCAN single point with force-theorem magnetic anisotropy, continued from the converged state (3 atoms, 1,323 k-points, 10,584-point k-mesh for the non-self-consistent bands, spin-polarised): 84 s on 4 vCPUs (Intel Xeon).", "Together these used 6.3 vCPU-minutes."]}}